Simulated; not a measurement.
{"formula": "LaSc2ZrO", "space_group": "P4/mmm", "property": "plasma frequency and Fermi velocity", "method": {"name": "r²SCAN", "program": "The DFT code and BoltzTraP2 26.3.1", "known_error": "In our tests on 28 metals, its plasma frequencies missed the measured ones by 13% in the median and were mostly too high, most of all in the magnets Fe and FeSn, at 1.7 and 2.6 times the measured."}, "notes": ["BoltzTraP2 interpolated the bands from 468 irreducible k-points. The sums over the Fermi surface are at 300 K, without spin–orbit coupling. The plasma frequency is Drude's, unscreened. All electrons are taken to have one mean free path λ, which isn't calculated. Correlations that make electrons heavier are left out.", "These are the figures of the magnetic order that is given, and can change much with that order."], "caution": "The crystal's structure or ground state is in some doubt; see the notes after the results.", "structure": {"cell": {"a": 4.428, "c": 5.249}, "sites": [["La", "1a", 0, 0, 0], ["Sc", "2e", 0, 0.5, 0.5], ["Zr", "1c", 0.5, 0.5, 0], ["O", "1b", 0, 0, 0.5]], "relaxed_in": "r²SCAN", "starting_structure": "a calculated one from the Alexandria database"}, "values": {"plasma_frequency_eV": 3.37, "rms_fermi_velocity_1e5_m_per_s": 2.81, "resistivity_times_mean_free_path_1e-16_ohm_m2": 14.2, "lowest_plasma_frequency_eV": 3.04, "highest_plasma_frequency_eV": 3.52, "resistivity_times_mean_free_path_along_best_axis_1e-16_ohm_m2": 13.8, "resistivity_times_mean_free_path_along_worst_axis_1e-16_ohm_m2": 15.0, "spin_polarisation_of_current_percent": -5}, "ground_state": {"method": "r²SCAN", "program": "dft", "energy_above_hull_meV_per_atom": 110, "magnetic_order": "ferromagnetic", "kind_of_order_is_decided_in_this_method": false}, "notes_on_the_results": {"notes": ["The plasma frequency is 3.52 eV in the ab plane and 3.04 along c, with a root mean square of 3.37.", "The resistivity times λ is 13.8 × 10⁻¹⁶ Ω m² in the ab plane and 15.0 along c, with a harmonic mean of 14.2.", "The mean plasma frequency is 2.32 eV for the majority spin and 2.44 eV for the minority spin, which add in squares. In these sums the two spins have 0.34 and 0.79 states per eV and atom, with root-mean-square velocities of 3.53 and 2.43 × 10⁵ m/s. With one relaxation time, the current's spin polarisation is 5%, in favour of the minority spin.", "The remaining notes are on the crystal's structure and ground state.", "The magnetic order is undecided, since the lowest states are too close to rank with confidence. DFT often gives a metal weak moments that the real one lacks, so this one's may not be real."]}, "run_times": {"this_property": ["r²SCAN single point with band energies (5 atoms, 864 k-points, bands at 84 k-points, spin-polarised): 34 s on 4 vCPUs (Intel Xeon).", "r²SCAN single point with band energies, 4 runs (5 atoms, 864 k-points, spin-polarised): from 9 s (bands at 468 k-points) to 19 s (bands at 320 k-points) on 16 vCPUs, summing to 58 s.", "BoltzTraP2, band interpolation and Boltzmann transport, 3 runs (5 atoms, 10 bands): from 7 s (84 irreducible k-points) to 8 s (468 irreducible k-points) on 4 vCPUs (AMD EPYC), summing to 23 s.", "Together these used 19 vCPU-minutes."]}}